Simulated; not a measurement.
{"formula": "MgCoP2O7", "space_group": "C2", "property": "relaxed structure and formation energy", "method": {"name": "r²SCAN+U (U = 2.3 eV on Co)", "program": "our DFT code", "known_error": "On oxides and halides with a U in our tests, it missed measured formation enthalpies by 0.03 eV per atom and volumes by 1% on average. Its competing phases and elements may have used one too. Put on one zero, their energies agreed within 0.13 meV per atom in nine of ten, but about one magnetic run in fifty ended in another state."}, "notes": ["A learned potential took the relaxation's first steps, and DFT finished it. No distortion of lower symmetry was looked for, except any that an order of spins or orbitals brings, so the crystal may be unstable against one.", "The hull is built from a list of measured and predicted phases of these elements, in the same method. Most of those were relaxed by a learned potential and then loosely by DFT, which in a few left the potential's cell as it was.", "The energies of the metals with a U, and of O₂, F₂ and Cl₂, each have a shift that is fitted to measured formation enthalpies.", "A label such as O1 counts that element's sites, in the structure's order.", "The formation energy is relative to hcp Mg, Co's fitted energy, black P (measured enthalpies usually start from red P or else from white P, which lies higher) and O₂'s fitted energy.", "The relaxed crystal is itself among the listed phases, one from the Materials Project.", "Its gap is called direct or indirect in the zone of the magnetic cell, which is twice as large as the crystal's primitive cell and folds its bands.", "In our tests on oxides, the gap in r²SCAN with a U missed measured ones by 0.5 eV on average, and was about as often too wide as too narrow.", "r²SCAN+U can choose the wrong magnetic order, or give one to a crystal that really has none."], "caution": "Some of these results are doubtful; see the notes after them.", "values": {"formation_energy_eV_per_atom": -2.495, "energy_above_hull_meV_per_atom": 5, "band_gap_eV": 3.88, "gap_is_direct": false, "least_direct_gap_eV": 3.89, "density_g_per_cm3": 3.61, "volume_Å3_per_atom": 10.74, "magnetic_order": "antiferromagnetic", "kind_of_order_is_decided_in_this_method": true, "net_moment_μB_per_formula_unit": 0.0, "dimensions_of_bonding": 3, "is_polar": true, "nearest_neighbours_Å": {"P–O": 1.52, "Mg–O": 2.04, "Co–O": 2.07}, "neighbours": {"Mg": "6 O (2 at 2.04, 2 at 2.06 and 2 at 2.18 Å) [MgO₆ octahedron, angles 78 to 112°]", "Co": "6 O (2 at 2.07, 2 at 2.08 and 2 at 2.33 Å)", "P": "4 O (2 at 1.52, 1 at 1.53 and 1 at 1.58 Å)", "O1": "2 P at 1.58 Å (168° apart)", "O2 and O4": "1 P at 1.52 to 1.53 Å, 1 Mg at 2.06 to 2.18 Å and 1 Co at 2.07 to 2.08 Å", "O3": "1 P at 1.52 Å, 1 Mg at 2.04 Å and 1 Co at 2.33 Å"}, "shortest_distances_of_other_pairs_Å": {"Mg–Co": 3.13}, "lowest_mixture_of_other_formulas": [{"formula": "Co2P2O7", "space_group": "P2_1/c", "share_of_atoms": 0.5, "formation_energy_eV_per_atom": -2.133, "structure_is_from": "the Materials Project"}, {"formula": "Mg2P2O7", "space_group": "P2_1/c", "share_of_atoms": 0.5, "formation_energy_eV_per_atom": -2.866, "structure_is_from": "the Materials Project"}], "energy_above_that_mixture_meV_per_atom": 5}, "structure": {"cell": {"a": 6.492, "b": 8.298, "c": 4.509, "beta": 103.4}, "sites": [["Mg", "2a", 0, 0, 0], ["Co", "2a", 0, 0.6224, 0], ["P", "4c", 0.2183, 0.3165, 0.4072], ["O", "2b", 0, 0.3363, 0.5], ["O", "4c", 0.1212, 0.8126, 0.2872], ["O", "4c", 0.2154, 0.1629, 0.2242], ["O", "4c", 0.2364, 0.4671, 0.2195]], "relaxed_in": "r²SCAN+U (U = 2.3 eV on Co)", "before_relaxation": {"source": "a calculated one from the Materials Project", "space_group": "C2", "cell": {"a": 6.558, "b": 8.394, "c": 4.554, "beta": 103.6}, "sites": [["Mg", "2a", 0, 0, 0], ["Co", "2a", 0, 0.6237, 0], ["P", "4c", 0.2179, 0.313, 0.4063], ["O", "2b", 0, 0.3173, 0.5], ["O", "4c", 0.1208, 0.8134, 0.2881], ["O", "4c", 0.2216, 0.1609, 0.2212], ["O", "4c", 0.2288, 0.465, 0.2217]]}}, "repeats": [{"of": "relaxation and ground state", "report": ["VASP relaxed MgCoP₂O₇ again in r²SCAN+U, from our DFT code's structure and magnetic order, with VASP's own PAW files. Our DFT code's values are in brackets.", "It has space group C2, with a = 6.484 Å (6.492 Å), b = 8.288 Å (8.298 Å), c = 4.502 Å (4.509 Å), β = 103.41° (103.40°), and no atom shifted by more than 0.023 Å within the cell.", "Formation energy: −2.481 eV per atom (−2.495).", "Volume: 10.70 Å³ per atom (10.74).", "Gap: 3.71 eV (3.88).", "Largest site moment: 2.65 μB (2.64).", "VASP's U acts within its atomic spheres, on other orbitals than our DFT code's, so the codes differ more than they would without a U. VASP's fitted energies for Co and O were matched to our DFT code's results, so the formation energies agree partly by construction.", "The repeat ended in the magnetic order that it was started in.", "VASP can't search for the lowest filling of the d orbitals, so it was started from the one that our DFT code found, and kept that. Started from free atoms instead, it finds the same filling."], "run_times": {"this_calculation": ["The learned potential PET-OMat, finite-difference Hessian to precondition DFT's relaxation (22 atoms): 11 s on 4 vCPUs (AMD EPYC)."]}}], "notes_on_the_results": {"notes": ["Another structure of this formula, one from the Materials Project in space group P-1, lies 4 meV per atom below the crystal, which counts as a tie, and has nearly the same volume.", "Occupations of the d shells' natural orbitals, out of 1 for each spin, with U = 2.3 eV on Co: Co, majority 1.00 × 3, 0.99 × 2 and minority 1.00, 0.99, 0.11, 0.07, 0.03.", "The electrons with a U may settle in several states, and this is the lowest that a search found in this cell."]}, "run_times": {"relaxation_and_ground_state": ["Our DFT code, r²SCAN+U single point, 13 runs: from 8 s (11 atoms, 80 k-points, light settings) to 21 s (22 atoms, 48 k-points, spin-polarised, light settings) on 4 vCPUs (AMD EPYC), summing to 3.1 min.", "Our DFT code, r²SCAN+U single point, 5 runs (spin-polarised): from 10 s (22 atoms, 40 k-points, light settings) to 17 s (22 atoms, 180 k-points) on 16 vCPUs (AMD EPYC), summing to 67 s.", "Our DFT code, r²SCAN+U search for the lowest filling of the orbitals, 2 runs (spin-polarised, light settings): 10 s (22 atoms, 12 k-points) and 30 s (11 atoms, 24 k-points) on 4 vCPUs (AMD EPYC).", "Our DFT code, r²SCAN+U relaxation (11 atoms, 80 k-points, spin-polarised, 7 steps): 13 s on 16 vCPUs (AMD EPYC).", "Our DFT code, r²SCAN+U single point with band energies, 3 runs (22 atoms, 180 k-points, spin-polarised): from 19 s (bands at 15 k-points) to 30 s (bands at 91 k-points) on 16 vCPUs (AMD EPYC), summing to 76 s.", "Together these used 57 vCPU-minutes."]}}